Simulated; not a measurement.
{"formula": "YZn12", "space_group": "I4/mmm", "property": "plasma frequency and Fermi velocity", "method": {"name": "r²SCAN", "program": "The DFT code and BoltzTraP2 26.3.1", "known_error": "In our tests on 28 metals, its plasma frequencies missed the measured ones by 13% in the median and were mostly too high, most of all in the magnets Fe and FeSn, at 1.7 and 2.6 times the measured."}, "notes": ["BoltzTraP2 interpolated the bands from 265 irreducible k-points. The sums over the Fermi surface are at 300 K, without spin–orbit coupling. The plasma frequency is Drude's, unscreened. All electrons are taken to have one mean free path λ, which isn't calculated. Correlations that make electrons heavier are left out."], "structure": {"cell": {"a": 8.769, "c": 5.099}, "sites": [["Y", "2a", 0, 0, 0], ["Zn", "8f", 0.25, 0.25, 0.25], ["Zn", "8i", 0.3546, 0, 0], ["Zn", "8j", 0.2821, 0.5, 0]], "relaxed_in": "r²SCAN", "starting_structure": "a measured one from the Crystallography Open Database"}, "values": {"plasma_frequency_eV": 5.85, "rms_fermi_velocity_1e5_m_per_s": 10.8, "resistivity_times_mean_free_path_1e-16_ohm_m2": 16.1, "lowest_plasma_frequency_eV": 5.13, "highest_plasma_frequency_eV": 7.09, "resistivity_times_mean_free_path_along_best_axis_1e-16_ohm_m2": 11.2, "resistivity_times_mean_free_path_along_worst_axis_1e-16_ohm_m2": 20.5}, "ground_state": {"method": "r²SCAN", "program": "dft", "energy_above_hull_meV_per_atom": 0, "magnetic_order": "none"}, "notes_on_the_results": {"notes": ["The plasma frequency is 5.13 eV in the ab plane and 7.09 along c, with a root mean square of 5.85.", "The resistivity times λ is 20.5 × 10⁻¹⁶ Ω m² in the ab plane and 11.2 along c, with a harmonic mean of 16.1."]}, "run_times": {"this_property": ["r²SCAN single point with band energies (13 atoms, 256 k-points, bands at 46 k-points): 65 s on 4 vCPUs (Intel Xeon).", "r²SCAN single point with band energies, 4 runs (13 atoms, 256 k-points): from 11 s (bands at 120 k-points) to 30 s (bands at 320 k-points) on 16 vCPUs (AMD EPYC), summing to 82 s.", "BoltzTraP2, band interpolation and Boltzmann transport, 3 runs (13 atoms, 5 bands): from 11 s (120 irreducible k-points) to 14 s (46 irreducible k-points) on 4 vCPUs (Intel Xeon), summing to 36 s.", "Together these used 29 vCPU-minutes."]}}